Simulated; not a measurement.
{"material": "amorphous Si₆₅Al₃₅ oxide", "family": "silicate glasses and oxynitrides", "design": {"base": "Al", "second": "Si", "second_percent": 65, "third": null, "third_percent": 0, "fourth": null, "fourth_percent": 0, "nitrogen": 0}, "nominal_atomic_percent": {"Al": 12.39, "O": 64.6, "Si": 23.01}, "method": "One cell of this glass, which learned potentials quenched from the melt and DFT then relaxed. One cell's values scatter about the glass's. Springs kept the hot anions from pairing. So fast a quench leaves more disorder than a real glass has, and the composition may really crystallise or unmix. VASP then calculated the cells in r²SCAN+rVV10 at one k-point, without spin. A cell counts as relaxed if no force is over 0.15 eV/Å. A learned potential proposes how the ions follow a strain or a field, and directions in which it slides are pinned. That can leave one cell's modulus a fifth too high. The moduli are Voigt's averages, an upper bound. Neighbours are counted within 1.32 times the cation's usual distance to its three nearest anions, and their means are over the cations. The mean bond length averages each kind of bond's median. The formation energy is from the elements' crystals and molecules, whose runs had their own cutoff and k-meshes, with no correction. The electrons' responses are plain r²SCAN's. The spectrum is of independent electrons on a finer mesh, with the empty bands raised by HSE06's shift. Tauc's line is fitted where α is 30,000 to 200,000 per cm, and no gap is given where it ends well below the cells' lowest transitions. The index is at 633 nm, from ε∞ in a finite field, with that spectrum's dispersion.", "check_against_measurements": {"summary": "Against measurements on dense films and bulk glasses of oxides and oxynitrides, this method's mean error, and its root-mean-square error in a change, were: density 1% low and 5% (45 cases); Young's modulus 18% low and 21% (29 cases); index 1% high and 3% (34 cases); dielectric constant κ 3% low and 37% (76 cases); Tauc gap 13% low and 23% (31 cases, and 1 with no value). Over amorphous materials of all sorts, they were 1% high and 2% for 50 bond lengths, and 1% high and 13% for 53 coordination numbers. No formation energy or thermal conductivity was compared.", "properties": {"density": {"bar": "met", "least_change_taken_as_resolved": "12%"}, "Young's modulus": {"bar": "missed, with an error in a change of 21% (23% among films), against a bar of 11% and 64% for predicting no change", "least_change_taken_as_resolved": "26%"}, "refractive index": {"bar": "missed, with an error in a change of 4.1% among films, against a bar of 3.5% and 19% for predicting no change", "least_change_taken_as_resolved": "7%"}, "dielectric constant κ": {"bar": "missed, with an error in a change of 37% (45% among films), against a bar of 15% and 90% for predicting no change", "least_change_taken_as_resolved": "57%"}, "Tauc gap": {"bar": "missed, with an error in a change of 23%, against a bar of 9% and 39% for predicting no change", "least_change_taken_as_resolved": "26%"}, "mean bond length": {"bar": "missed, with an error in a change of 2.7% among films, against a bar of 2% and 22% for predicting no change", "least_change_taken_as_resolved": "4%"}, "mean coordination number": {"bar": "missed, with an error in a change of 13% (15% among films), against a bar of 10% and 69% for predicting no change", "least_change_taken_as_resolved": "17%"}}}, "atoms_in_the_cell": {"Al": 12, "O": 64, "Si": 23}, "density_g_per_cm3": 2.353, "youngs_modulus_gpa": 85.048, "mean_coordination": 4.029, "mean_bond_length_angstrom": 1.666, "formation_energy_ev_per_atom": -3.001, "static_dielectric_constant": 4.575, "refractive_index": 1.502, "tauc_gap_ev": 6.318, "bulk_modulus_gpa": 58.16, "shear_modulus_gpa": 33.849, "electronic_dielectric_constant": 2.23, "hse06_gap_between_levels_at_gamma_ev": 5.592, "failures": [], "structure_from_the_learned_potential": {"cubic_cell_side_angstrom": 11.21, "positions_angstrom": {"Al": [[6.095, 0.55, 7.62], [6.712, 4.411, 3.019], [7.425, 10.47, 10.415], [7.704, 10.009, 5.274], [5.193, 9.879, 4.999], [6.765, 9.772, 2.238], [2.488, 7.033, 1.636], [2.974, 1.635, 8.087], [1.488, 5.725, 10.038], [3.27, 11.134, 3.447], [3.297, 7.631, 9.66], [10.536, 9.146, 6.163]], "O": [[8.448, 0.64, 10.245], [6.219, 10.648, 9.094], [6.137, 8.302, 1.562], [8.369, 6.97, 8.25], [8.461, 9.786, 2.214], [1.54, 10.813, 3.052], [9.392, 0.971, 1.422], [6.304, 10.601, 6.306], [10.194, 0.008, 3.655], [8.327, 4.07, 3.478], [4.201, 11.101, 10.656], [10.22, 5.555, 6.85], [4.771, 1.726, 1.366], [6.402, 10.833, 0.747], [8.154, 6.148, 10.699], [3.99, 9.024, 8.912], [3.755, 5.829, 4.642], [3.731, 10.725, 4.995], [9.921, 5.154, 1.547], [7.863, 5.938, 5.842], [1.279, 6.213, 5.638], [4.315, 0.405, 8.04], [8.624, 6.64, 3.282], [4.245, 6.763, 2.264], [0.43, 9.878, 9.869], [3.292, 1.762, 3.616], [1.779, 8.563, 1.766], [9.154, 10.194, 6.092], [3.217, 3.728, 1.879], [3.012, 4.817, 6.861], [4.726, 8.265, 4.486], [5.395, 3.363, 3.394], [9.513, 3.078, 11.144], [6.526, 2.182, 7.956], [0.001, 4.919, 10.294], [6.233, 6.098, 3.871], [5.378, 4.623, 7.963], [0.921, 1.467, 4.683], [3.329, 3.166, 8.872], [6.489, 10.425, 3.852], [3.707, 7.836, 0.162], [10.19, 7.666, 10.033], [5.606, 6.298, 10.992], [1.739, 5.824, 2.731], [11.028, 1.143, 10.516], [1.483, 7.492, 9.62], [1.795, 11.022, 0.454], [2.85, 1.973, 6.397], [10.289, 7.661, 5.255], [10.843, 9.97, 1.439], [0.685, 3.616, 1.249], [8.041, 4.349, 7.855], [0.624, 10.109, 5.464], [2.216, 5.66, 0.425], [7.857, 8.81, 10.216], [1.931, 0.691, 9.074], [4.188, 10.557, 2.092], [10.579, 5.206, 4.208], [11.127, 8.55, 7.687], [7.344, 8.337, 4.968], [6.777, 4.717, 1.348], [2.084, 3.823, 4.646], [3.197, 5.823, 9.193], [6.688, 3.977, 10.053]], "Si": [[8.651, 5.718, 7.241], [9.668, 10.792, 2.185], [0.135, 8.449, 9.229], [2.284, 2.266, 4.964], [3.784, 4.558, 8.228], [1.88, 4.597, 1.706], [4.729, 6.816, 3.893], [8.597, 7.439, 9.808], [9.551, 1.448, 11.09], [2.49, 5.206, 5.4], [6.673, 3.718, 8.44], [1.016, 0.12, 10.232], [4.846, 0.186, 0.887], [10.877, 6.196, 5.47], [10.584, 4.201, 0.405], [0.43, 11.18, 4.346], [7.655, 6.864, 4.55], [4.236, 2.704, 2.548], [6.872, 5.228, 11.073], [9.409, 5.203, 3.094], [4.56, 10.483, 9.216], [1.216, 10.017, 1.582], [5.091, 7.342, 0.893]]}}, "structure_relaxed_by_dft": {"cubic_cell_side_angstrom": 11.205, "positions_angstrom": {"Al": [[6.1, 0.548, 7.618], [6.704, 4.406, 3.024], [7.418, 10.458, 10.416], [7.7, 10.001, 5.287], [5.19, 9.879, 4.996], [6.766, 9.763, 2.235], [2.488, 7.03, 1.619], [2.977, 1.636, 8.083], [1.488, 5.722, 10.026], [3.263, 11.127, 3.446], [3.295, 7.628, 9.641], [10.534, 9.143, 6.174]], "O": [[8.442, 0.631, 10.24], [6.219, 10.646, 9.092], [6.127, 8.298, 1.559], [8.368, 6.972, 8.248], [8.459, 9.769, 2.179], [1.54, 10.799, 3.057], [9.373, 0.98, 1.428], [6.294, 10.593, 6.306], [10.186, 11.194, 3.649], [8.324, 4.067, 3.467], [4.197, 11.096, 10.651], [10.219, 5.557, 6.848], [4.761, 1.728, 1.362], [6.394, 10.822, 0.749], [8.153, 6.131, 10.692], [3.994, 9.02, 8.904], [3.759, 5.827, 4.637], [3.726, 10.72, 4.995], [9.916, 5.155, 1.54], [7.855, 5.934, 5.841], [1.284, 6.213, 5.637], [4.322, 0.418, 8.041], [8.618, 6.639, 3.278], [4.246, 6.75, 2.254], [0.449, 9.874, 9.872], [3.284, 1.757, 3.612], [1.784, 8.562, 1.754], [9.145, 10.178, 6.12], [3.214, 3.732, 1.882], [3.026, 4.815, 6.857], [4.729, 8.268, 4.461], [5.387, 3.36, 3.405], [9.495, 3.081, 11.135], [6.525, 2.18, 7.953], [0.004, 4.908, 10.277], [6.232, 6.093, 3.864], [5.385, 4.63, 7.971], [0.918, 1.463, 4.672], [3.329, 3.166, 8.872], [6.502, 10.413, 3.853], [3.696, 7.823, 0.155], [10.183, 7.673, 10.043], [5.603, 6.297, 10.967], [1.736, 5.831, 2.722], [11.019, 1.142, 10.526], [1.485, 7.488, 9.622], [1.805, 11.035, 0.462], [2.847, 1.973, 6.393], [10.287, 7.666, 5.254], [10.843, 9.984, 1.419], [0.68, 3.609, 1.244], [8.042, 4.352, 7.86], [0.624, 10.098, 5.466], [2.214, 5.651, 0.415], [7.836, 8.795, 10.216], [1.936, 0.705, 9.08], [4.18, 10.548, 2.095], [10.574, 5.209, 4.205], [11.119, 8.533, 7.691], [7.337, 8.332, 4.971], [6.753, 4.725, 1.356], [2.084, 3.824, 4.64], [3.191, 5.825, 9.182], [6.687, 3.958, 10.06]], "Si": [[8.648, 5.718, 7.24], [9.66, 10.784, 2.172], [0.14, 8.446, 9.235], [2.28, 2.265, 4.959], [3.79, 4.558, 8.229], [1.874, 4.596, 1.703], [4.728, 6.813, 3.88], [8.592, 7.431, 9.81], [9.537, 1.451, 11.086], [2.496, 5.204, 5.399], [6.675, 3.714, 8.443], [1.021, 0.13, 10.237], [4.839, 0.183, 0.89], [10.876, 6.2, 5.467], [10.573, 4.2, 0.398], [0.426, 11.167, 4.344], [7.647, 6.859, 4.547], [4.228, 2.704, 2.55], [6.865, 5.219, 11.068], [9.406, 5.204, 3.086], [4.558, 10.484, 9.211], [1.22, 10.018, 1.581], [5.086, 7.335, 0.884]]}}, "run_times": ["melt and quench on the learned potential PET-MAD-S 1.6, 3 runs (99 atoms): 3,892 to 4,091 s each on 4 vCPUs (AMD EPYC, Intel Xeon).", "r²SCAN+rVV10 relaxation in VASP, 6 runs (96 to 99 atoms): 202 to 366 s each on 16 vCPUs (AMD EPYC, Intel Xeon).", "r²SCAN response to a field in VASP, 4 runs (96 to 99 atoms): 764 to 1,531 s each on 16 vCPUs (AMD EPYC, Intel Xeon).", "r²SCAN+rVV10 force constants in VASP, 4 runs (96 to 99 atoms): 385 to 668 s each on 16 vCPUs (AMD EPYC, Intel Xeon).", "r²SCAN+rVV10 elastic constants in VASP, 6 runs (96 to 99 atoms): 527 to 1,109 s each on 16 vCPUs (AMD EPYC, Intel Xeon).", "HSE06 levels in VASP, 4 runs (96 to 99 atoms): 106 to 147 s each on 16 vCPUs (AMD EPYC, Intel Xeon).", "r²SCAN optical spectrum in VASP, 4 runs (96 to 99 atoms): 313 to 593 s each on 16 vCPUs (AMD EPYC, Intel Xeon).", "r²SCAN response to a field in VASP (again, by damped steps, as the Born charges had missed their sum rule) (99 atoms): 1,891 s on 16 vCPUs (AMD EPYC).", "melt and quench on the learned potential PET-MAD-S 1.6 (with VASP's single points, to correct its pressure), 3 runs (96 atoms): 5,797 to 6,787 s each on 4 vCPUs (AMD EPYC)."]}